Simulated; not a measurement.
{"formula": "Ba2SbO5", "space_group": "Pnma", "property": "band gap", "method": {"name": "HSE06, without phonons or spin–orbit coupling", "program": "dft", "known_error": "We have no test on such magnets, and in our tests on 44 magnetic insulators of 3d metals HSE06 missed the measured gap by 0.7 eV on average."}, "notes": ["The least direct gap is taken within one spin.", "HSE06's band edges were sought on its k-mesh, at points where the ground state's bands lie at or near their edges, and where its own levels pointed to a narrower gap. So a place that symmetry doesn't fix is usually taken from those bands, and is only rough.", "HSE06 with spin–orbit coupling isn't set up here for magnets.", "Spin–orbit coupling, which is left out, may change this gap.", "Coordinates of k are in the reciprocal axes of the conventional cell.", "The remaining notes are on the crystal's structure and ground state.", "r²SCAN can give a metal moments that are too large, or that the real one lacks, and can choose the wrong order."], "caution": "The crystal's structure or ground state is in some doubt; see the notes after the results.", "structure": {"cell": {"a": 7.533, "b": 5.766, "c": 11.638}, "sites": [["Ba", "4c", 0.015, 0.25, 0.2213], ["Ba", "4c", 0.3399, 0.25, 0.9174], ["Sb", "4c", 0.3322, 0.25, 0.5617], ["O", "4a", 0, 0, 0], ["O", "4c", 0.2165, 0.25, 0.4106], ["O", "4c", 0.4773, 0.25, 0.6997], ["O", "8d", 0.175, 0.0032, 0.62]], "relaxed_in": "r²SCAN", "starting_structure": "a calculated one from the Alexandria database"}, "values": {"band_gap_eV": 0.2, "gap_type": "indirect, but nearly direct", "valence_top_at": "zone-boundary point k = (0, 0.5, 0.5)", "conduction_bottom_at": "near k = (0.04, 0.46, 0.03)", "least_direct_gap_eV": 0.21, "least_direct_gap_at": "near k = (0.01, 0.48, 0)", "band_gap_with_spin_orbit_eV": null, "sizes_of_the_largest_moments_within_atomic_spheres_μB": {"O": 0.4}}, "ground_state": {"method": "r²SCAN", "program": "dft", "energy_above_hull_meV_per_atom": 104, "band_gap_eV": 0.0, "band_gap_with_spin_orbit_eV": 0.0, "magnetic_order": "ferromagnetic"}, "notes_on_the_results": {"notes": ["At their nearest, the two edges' k-points lie 0.26 Å⁻¹ apart.", "Both edges belong to the minority spin.", "The remaining notes are on the crystal's structure and ground state.", "The ground state's Fermi level lies about 0.5 eV below a gap of about 3.4 eV, with 4 holes between them for every 32 atoms. The crystal's carriers and moments are those of holes in its anions' p bands. A functional without exact exchange spreads such holes too far, and so can a hybrid on the same symmetric structure. A real crystal would probably trap them, on single anions or in bonds between two, and not be a magnetic metal."]}, "run_times": {"this_property": ["HSE06 single point with band energies, 7 runs (32 atoms, 32 k-points, spin-polarised): from 1.7 min (bands at 6 k-points) to 2.5 min (bands at 17 k-points) on 32 vCPUs (AMD EPYC), summing to 14 min."]}}